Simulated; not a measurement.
{"formula": "Cr3AlB4", "space_group": "Pmmm", "property": "altermagnetism and spin splitting", "method": {"name": "r²SCAN", "program": "dft", "known_error": "Its classing of a given order agreed with a second analysis for all 137 antiferromagnets in our tests, so it is as sure as the calculated order and structure."}, "notes": ["The remaining notes are on the crystal's structure and ground state.", "r²SCAN can give a metal moments that are too large, or that the real one lacks, and can choose the wrong order."], "caution": "The crystal's structure or ground state is in some doubt; see the notes after the results.", "structure": {"cell": {"a": 2.971, "b": 2.923, "c": 8.041}, "sites": [["Cr", "1a", 0, 0, 0], ["Cr", "2r", 0, 0.5, 0.2988], ["Al", "1d", 0.5, 0, 0.5], ["B", "2s", 0.5, 0, 0.2226], ["B", "2t", 0.5, 0.5, 0.1074]], "relaxed_in": "r²SCAN", "starting_structure": "a measured one from the Crystallography Open Database"}, "values": {"is_altermagnet": false, "largest_spin_moment_within_a_sphere_μB": 1.53}, "ground_state": {"method": "r²SCAN", "program": "dft", "energy_above_hull_meV_per_atom": 0, "magnetic_order": "antiferromagnetic", "kind_of_order_is_decided_in_this_method": false}, "notes_on_the_results": {"notes": ["In the calculated order, spins are opposed in half of the Cr1–Cr2 pairs at 2.81 Å and in all of the Cr1–Cr1 pairs at 2.92 Å. An element's sites are numbered as they come in the structure. The real crystal's pattern can be another.", "It isn't an altermagnet, since a translation takes one spin's atoms to the other's, which makes the two spins' bands the same at every k-point. None of the orders that were searched is one.", "The remaining notes are on the crystal's structure and ground state.", "The magnetic order is undecided, since the lowest states are too close to rank with confidence.", "In its magnetic order, a distortion shifts atoms by up to 0.02 Å, which is averaged out in the structure that is given."]}}